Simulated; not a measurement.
{"formula": "Sb2S3", "space_group": "P-1", "property": "point defect", "of": {"defect": "Sn on Sb's site", "site": ["Sb", "2i", 0.3882, 0.3664, 0.8343]}, "method": {"name": "HSE06 supercell at one k-point, with the atoms held where r²SCAN+rVV10 left them after a search in PBEsol, and corrected for its size", "program": "VASP 6.6.1, with our DFT code for the band gap and the permittivities, and pydefect 0.10.1 for the correction", "known_error": "Twenty donors' levels were 0.13 eV from measured ones on average, but the eight deeper than 0.1 eV were 0.3 off and the worst 1.2; it binds localised holes less deeply than our study in r²SCAN, by up to 2 eV in the widest gaps."}, "notes": ["Charges from +1 to −1 were calculated, in a supercell of 60 atoms whose images lie 10.9 Å apart. There, at one mean-value k-point, away from Γ, VASP relaxed twelve defect structures with PBEsol, and then, with r²SCAN+rVV10, the best at each charge that the defect held. A relaxation stops, often at its first step in the second functional, once it is predicted to gain under 4 meV more in the first or 8 meV in the second, and that gain is counted. One that runs out of steps may have up to 50 meV left. The size correction (after Kumagai and Oba) uses a static permittivity of 8.0 to 12.2 by axis. Of three sites it is on the one that is lowest at a charge of −1, by 0.02 and 0.05 eV in PBEsol. Its other charges were started only there, and on another site its levels may differ. Of the four sites that Sb has, only three were calculated.", "Only the nearest neighbours are listed, so longer bonds may be left out.", "The remaining notes are on the crystal's structure and ground state.", "The gap in r²SCAN+rVV10 is typically 20 to 30% too narrow, by our tests."], "caution": "Some of these results are doubtful; see the notes after them.", "values": {"host_band_gap_eV": 2.44, "stable_charges": [1, -1], "further_charges_may_be_stable": true, "transition_levels": [{"charges": "+1/-1", "above_valence_band_eV": 0.96, "below_conduction_band_eV": 1.48}]}, "structure": {"cell": {"a": 6.211, "b": 8.804, "c": 10.501, "alpha": 100.19, "beta": 97.85, "gamma": 89.09}, "sites": [["Sb", "2i", 0.0624, 0.1378, 0.1507], ["Sb", "2i", 0.1632, 0.8184, 0.3454], ["Sb", "2i", 0.42, 0.6965, 0.6632], ["Sb", "2i", 0.3882, 0.3664, 0.8343], ["S", "2i", 0.0593, 0.0904, 0.3766], ["S", "2i", 0.0383, 0.27, 0.8752], ["S", "2i", 0.2321, 0.394, 0.2366], ["S", "2i", 0.2777, 0.4308, 0.6141], ["S", "2i", 0.3106, 0.7678, 0.8841], ["S", "2i", 0.4879, 0.892, 0.2608]], "relaxed_in": "r²SCAN+rVV10", "starting_structure": "a guess, made by putting other elements into another crystal's structure, and relaxing or resizing it with learned potentials"}, "ground_state": {"method": "r²SCAN+rVV10", "program": "our DFT code", "energy_above_hull_meV_per_atom": 39, "magnetic_order": "none"}, "notes_on_the_results": {"notes": ["VASP then ran HSE06 on four of the defect's structures and on the perfect cell, with the atoms held. Those are the states that were stable in r²SCAN or might become so, and the hybrid hasn't tested any other charge. The valence-band top is the perfect cell's highest level, moved by r²SCAN's step from its k-point to the true top, and the gap of 2.4 eV is HSE06's by our DFT code. These values leave out spin–orbit coupling, which narrows the ground state's gap by 0.03 eV.", "As the Fermi level rises through the gap, the defect's charge goes from +1 to −1. (+1/−1) lies 0.96 eV above the valence-band top and 1.48 eV below the conduction-band bottom. It takes more than one electron at once, but there the charge 0 lies 0.05 eV higher, so near that a negative U isn't shown.", "Counting from the valence-band top, the study from r²SCAN+rVV10's energies, in the same gap, has (+1/0) at 0.87 eV; (0/−1) at 0.91 eV. That study's energy at a charge of 0 isn't plain r²SCAN's, whose self-interaction tends to spread a carrier. The trapped hole's energy is taken from its orbital, as calculated in the same structure without that carrier.", "At a charge of −1, it has 3 S at 2.59 to 2.63 Å, where Sb had 3 S at 2.47 Å. At a charge of +1, it has 4 S at 2.41 to 2.51 Å, where Sb had 3 S at 2.47 Å, and lies 0.9 Å off the site, and 2 S atoms have moved 0.8 to 0.9 Å off their sites.", "With self-interaction taken out, the study in r²SCAN traps a hole 0.91 eV from the valence-band top, at a charge of 0. Methods can differ by half an eV or more on such a carrier, even on one structure.", "At a charge of +1 at least one starting structure didn't settle, or rearranged the whole cell, and is left out.", "HSE06 often makes so wide a gap too narrow, by a few tenths of an eV or, in the widest, by over 2 eV, so levels may lie further from one edge or both than is given, and one just inside the true gap may be missed.", "The remaining notes are on the crystal's structure and ground state.", "The crystal lies 39 meV per atom above another structure of this formula, one from the Materials Project in space group Pnma, whose strongest bonds, judged by their lengths, form chains."]}, "run_times": {"this_property": ["Our DFT code, r²SCAN single point (20 atoms, 24 k-points): 18 s on 4 vCPUs (AMD EPYC).", "Our DFT code, r²SCAN single point (20 atoms, 72 k-points): 14 s on 16 vCPUs (AMD EPYC).", "Our DFT code, r²SCAN single point with band energies, 3 runs (20 atoms, 24 k-points): from 9 s (bands at 15 k-points) to 14 s (bands at 45 k-points) on 16 vCPUs (AMD EPYC), summing to 36 s.", "Our DFT code, HSE06 single point with band energies (20 atoms, 24 k-points, bands at 4 k-points): 4.2 min on 32 vCPUs (AMD EPYC).", "Our DFT code, r²SCAN single point with band energies (20 atoms, 40 k-points, bands at 4 k-points): 11 s on 16 vCPUs (AMD EPYC).", "Our DFT code, r²SCAN DFPT Γ-point phonons, permittivity and Born charges with their ground state (20 atoms, 36 k-points, further k-points of its own for the field's response): 2.2 min on 16 vCPUs (AMD EPYC).", "pydefect, finite-size charge corrections, 20 runs: 2 to 4 s each on 4 vCPUs, summing to 50 s.", "Its runs, timed or not, include those on the perfect crystal, and the semilocal search for the defect's structures."]}}